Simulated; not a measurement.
{"formula": "TlSc2F7", "space_group": "Cmmm", "property": "orbital make-up of the electronic states", "method": {"name": "r²SCAN, with Löwdin's projections of the states", "program": "our DFT code", "known_error": "In our tests on 61 crystals, our DFT code and VASP agreed within 0.05 eV on a centre and 1 point on a share nine times in ten, but another choice of orbitals often changes a share by 10 to 60% of itself, and typically moves a centre by 0.1 eV, or by 0.3 for an early metal's d and 0.7 for a metal's p."}, "notes": ["Our DFT code projects the states on free atoms' orbitals, made orthogonal by Löwdin's method, and our own script averages over energy, so counts and shares are approximate.", "A shell's centre is the mean energy of the middle 80% of its filled states, over all its element's atoms, and its marks are the means around their 10% and 90% points. Its count includes its share of the bonds, so a formally empty shell has one too.", "What a shell has below the lowest energy that is counted, as in the 2s bands of N, O and F, is left out, so its count can be short.", "Energies are from the valence-band top, and states are counted down to −12 eV, or −17 for Tl 6s. A shell may have gaps between its marks, so its centre is a mean and needn't be a level. Weight in a distant band can pull a mark far out, and the centre too.", "The shares of the highest filled and the lowest empty state are means over any states that are degenerate with them. Those within 0.3 eV can differ, since a flatter band nearby can outweigh that state.", "The rest of the states lies in shells that aren't named, such as most elements' outer s, or in no orbital, as between the atoms. Most metals' empty p shells aren't projected on, so their neighbours' counts and shares take in part of that weight.", "The d shell of Sc is wide enough to take in part of the neighbours' states, so its weight in the filled states can be too high.", "These states are calculated without spin–orbit coupling, which would split Tl 6p.", "The remaining notes are on the crystal's structure and ground state.", "The gap of a halide in r²SCAN is typically 25 to 35% too narrow, by our tests."], "values": {"filled_shells": {"Tl 6s": {"electrons_per_atom": 1.9, "centre_eV": -1.32, "lower_mark_eV": -4.5, "upper_mark_eV": -0.1}, "Tl 6p": {"electrons_per_atom": 0.3, "centre_eV": -3.25, "lower_mark_eV": -4.4, "upper_mark_eV": -2.0}, "Sc 3d": {"electrons_per_atom": 1.0, "centre_eV": -3.81, "lower_mark_eV": -4.7, "upper_mark_eV": -2.4}, "F 2p": {"electrons_per_atom": 5.6, "centre_eV": -3.04, "lower_mark_eV": -4.4, "upper_mark_eV": -1.8}}, "shares_within_0.3_eV_of_the_valence_band_top_percent": {"Tl 6s": 63, "F 2p": 35, "Sc 3d": 1, "the rest": 1}, "shares_within_0.3_eV_of_the_conduction_band_bottom_percent": {"Sc 3d": 97, "F 2p": 2}, "shares_of_the_highest_filled_state_percent": {"Tl 6s": 66, "F 2p": 33}, "shares_of_the_lowest_empty_state_percent": {"Sc 3d": 99, "F 2p": 1}}, "structure": {"cell": {"a": 6.532, "b": 10.792, "c": 4.068}, "sites": [["Tl", "2a", 0, 0, 0], ["Sc", "4j", 0, 0.3088, 0.5], ["F", "2c", 0.5, 0, 0.5], ["F", "4i", 0, 0.302, 0], ["F", "8q", 0.1895, 0.1475, 0.5]], "relaxed_in": "r²SCAN", "starting_structure": "a calculated one, made by putting other elements into a structure from the Materials Project or the Crystallography Open Database and relaxing it with the learned potential PET-OMat"}, "ground_state": {"method": "r²SCAN", "program": "our DFT code", "energy_above_hull_meV_per_atom": 0, "magnetic_order": "none"}, "run_times": {"this_property": ["Our DFT code, r²SCAN single point with density of states (10 atoms, 150 k-points, 1,400-point k-mesh for the density of states): 20 s on 16 vCPUs (Intel Xeon)."]}}